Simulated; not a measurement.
{"formula": "BaYPd2As2", "space_group": "P-3m1", "property": "surface energy and work function", "of": {"face": "(0 1 -1 2)", "termination": "Pd, with As at 0.36 Å beneath it as cut"}, "method": {"name": "r²SCAN on a slab", "program": "dft", "known_error": "In our r²SCAN tests, work functions were 0.2 eV too low on average and up to 0.7 (37 faces of 16 crystals), and five elements' mean surface energies within 21% of measurement; compounds' are untested."}, "notes": ["The surface stress is rough: in our test on one face of a metal, it went from 0.8 to 1.9 N/m with the mesh and the thickness.", "The cut breaks 8.1 Ba–As (3.45 Å), 8.1 Y–Pd (3.10 Å), 4.1 Pd–As (2.50 Å) and 4.1 Y–As (3.12 Å) bonds per nm², for the two new faces together.", "The slab is bare and stoichiometric. A learned potential (PET-OMat) chose its cut and starting positions, from which r²SCAN relaxed it. A reconstruction may have been missed, and no other thickness was tried."], "caution": "Some of these results are doubtful; see the notes after them.", "structure": {"cell": {"a": 4.329, "c": 8.512}, "sites": [["Ba", "1a", 0, 0, 0], ["Y", "1b", 0, 0, 0.5], ["Pd", "2d", "1/3", "2/3", 0.2851], ["As", "2d", "1/3", "2/3", 0.7202]], "relaxed_in": "r²SCAN", "starting_structure": "a calculated one from the Alexandria database", "slab": {"atoms": 30, "thickness_A": 14.1, "surface_cell": {"a": 4.33, "b": 11.34, "gamma": 90.0}}}, "values": {"surface_energy_J_per_m2": 0.87, "work_function_eV": 3.66, "tensile_surface_stress_averaged_over_directions_N_per_m": 0.7, "outer_atoms_move_out_from_slab_middle_A": {"Pd": 0.01}}, "ground_state": {"method": "r²SCAN", "program": "dft", "energy_above_hull_meV_per_atom": 0, "magnetic_order": "none"}, "notes_on_the_results": {"notes": ["Those differ slightly, which adds to the error of any difference between the runs, and can by itself fail a check."]}, "run_times": {"this_property": ["The learned potential PET-OMat, first guess at the structure, which DFT may not use (6 atoms): 12 s on 4 vCPUs (AMD EPYC).", "The learned potential PET-OMat, screening and relaxations of candidate slabs, 3 runs (at most 112 atoms): from 29 s (1 face) to 2.4 min (12 faces) on 16 vCPUs, summing to 3.5 min.", "r²SCAN relaxation in a fixed cell, 3 runs (cell with vacuum): from 39 s (24 atoms, 45 k-points, 5 steps) to 66 s (30 atoms, 36 k-points, 7 steps) on 16 vCPUs (AMD EPYC), summing to 2.5 min.", "r²SCAN single point, 3 runs: from 17 s (12 atoms, 832 k-points) to 40 s (30 atoms, 65 k-points, cell with vacuum) on 16 vCPUs (AMD EPYC), summing to 91 s.", "r²SCAN single point, 2 runs (6 atoms): 1.7 min (1,560 k-points) and 1.7 min (1,638 k-points) on 4 vCPUs (AMD EPYC).", "r²SCAN single point (24 atoms, 104 k-points, cell with vacuum): 75 s on 16 vCPUs (AMD EPYC).", "Together these used 2.6 vCPU-hours.", "These runs were for 3 cuts of its faces together."]}}